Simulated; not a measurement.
{"formula": "Se2F", "space_group": "P1", "property": "spin–orbit splittings at the band edges", "method": {"name": "r²SCAN with spin–orbit coupling", "program": "dft", "known_error": "In our tests on 11 semiconductors with no atom heavier than tellurium, r²SCAN's split-off energies were typically 5% under the measured ones (in Carrier and Wei, arXiv:cond-mat/0403409), while its gaps are usually too narrow, and its spin splittings have had only one test against measurement (Sakano et al., arXiv:1205.3005)."}, "notes": ["The bands, and so the gap, were made self-consistent with spin–orbit coupling, with no atom moved.", "Coordinates of k are in the reciprocal axes of the conventional cell.", "The remaining notes are on the crystal's structure and ground state.", "The gap in r²SCAN+rVV10 is typically 20 to 30% too narrow, by our tests."], "caution": "The crystal's structure or ground state is in some doubt; see the notes after the results.", "structure": {"cell": {"a": 4.724, "b": 6.203, "c": 5.587, "alpha": 113.95, "beta": 113.12, "gamma": 93.83}, "sites": [["Se", "1a", 0, 0, 0], ["Se", "1a", 0.1832, 0.653, 0.7511], ["Se", "1a", 0.7078, 0.4829, 0.326], ["Se", "1a", 0.464, 0.2284, 0.4614], ["F", "1a", 0.1498, 0.1831, 0.8524], ["F", "1a", 0.8981, 0.8356, 0.1921]], "relaxed_in": "r²SCAN+rVV10", "starting_structure": "a calculated one from the Alexandria database"}, "values": {"r²SCAN_gap_without_the_coupling_eV": 1.26, "r²SCAN_gap_with_the_coupling_eV": 1.22, "valence_top_at": "near k = (0.02, 0.49, −0.5)", "conduction_bottom_at": "near k = (0.25, −0.29, 0.25)", "valence_spin_splitting_meV": 8, "valence_spin_splitting_coefficient_α_eV_Å": 0.24, "conduction_spin_splitting_meV": 40}, "ground_state": {"method": "r²SCAN+rVV10", "program": "dft", "energy_above_hull_meV_per_atom": 96, "magnetic_order": "none"}, "notes_on_the_results": {"notes": ["Without the coupling, neither edge is a threefold level that lies clear of the other bands, so no split-off energy is given.", "Spins at the valence edge: the band's two branches lie 7.9 meV apart. The edge lies 0.030 Å⁻¹ from the zone-boundary point k = (0, 0.5, −0.5), where time reversal makes them meet, and under 1 meV higher than the band there. Near that point they part by 2αk, with a linear coefficient α of 0.24 eV Å roughly along [1 −3 −2] and next to nothing across it. The edge's offset is partly in a direction with less splitting, and parts the levels only as 0.016 Å⁻¹ would at the largest α. The spins keep mostly to one axis, roughly along [3 2 2]. Their component along it makes up 98% of their squared length, with each direction of k weighted by its splitting squared. Rashba's pattern makes up 40% of the spins' squared length, with the same weights.", "Spins at the conduction edge: the band's two branches lie 40 meV apart, with their spins roughly along [0 2 3]. The edge is a valley away from the k-points at which time reversal makes them meet, so it has no linear coefficient. Of such points the band comes nearest to the edge at the zone-boundary point k = (0, 0.5, −0.5), 57 meV higher, near which its branches part by 2αk, with α of 0.35 eV Å roughly along [1 3 3], 0.22 roughly along [3 −2 3], and 0.07 at right angles to both.", "The remaining notes are on the crystal's structure and ground state.", "The crystal's relaxation moved far from the starting structure."]}, "run_times": {"this_property": ["r²SCAN single point, 2 runs (6 atoms): 8 s (80 k-points) and 20 s (294 k-points) on 4 vCPUs (AMD EPYC).", "r²SCAN single point with band energies (6 atoms, 80 k-points, bands at 279 k-points): 9 s on 16 vCPUs (AMD EPYC).", "r²SCAN single point with band energies, 3 runs (6 atoms, 80 k-points): from 7 s (bands at 15 k-points) to 13 s (bands at 61 k-points) on 4 vCPUs (AMD EPYC), summing to 29 s.", "r²SCAN+SOC single point with band energies (6 atoms, 80 k-points, with a search for the band edges over many further k-points): 21 s on 16 vCPUs (AMD EPYC).", "Together these used 12 vCPU-minutes."]}}